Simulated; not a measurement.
{"formula": "Ba3CoO5", "space_group": "I4/mcm", "property": "dielectric response", "method": {"name": "r²SCAN+U (U = 2.3 eV on Co) finite displacements for the vibrations and the Born charges, by forces and Berry phases, and HSE06 perturbation theory for the electronic permittivity, at 0 K, in its magnetic order", "program": "dft", "known_error": "In our tests of this method on magnetic insulators in which HSE06 gave a value, most of them with a U, the electronic permittivity was typically 5% from the measured one (12 crystals, whose mean errors reached 10%), and the static one typically 7% (15, many measured at room temperature, whose mean errors reached 21%)."}, "notes": ["Perturbation theory here doesn't take r²SCAN with spin, so the electronic permittivity is HSE06's, on the same structure.", "The indices and the reflectance, at normal incidence, hold well below the gap and above the vibrations, and the polarisability is by Clausius and Mossotti's relation. A single permittivity is a mean over directions, and the single index and the reflectance follow from the mean electronic permittivity. The principal indices are listed lowest first, and the birefringence is their spread.", "Tensors have x along a and y in the plane of a and b, and a Born tensor is that of the atom at its site's listed position, with a row for each direction of the field. An element's sites are numbered in the structure's order.", "The listed frequencies are harmonic, at Γ and transverse, with each degenerate set given once, and a negative one is imaginary. Stability away from Γ wasn't calculated.", "The remaining notes are on the crystal's structure and ground state.", "In our tests on oxides, the gap in r²SCAN with a U missed measured ones by 0.5 eV on average, and was about as often too wide as too narrow.", "r²SCAN+U can choose the wrong magnetic order, or give one to a crystal that really has none."], "caution": "Some of these results are doubtful; see the notes after them.", "values": {"static_permittivity": null, "electronic_permittivity": 4.24, "ionic_permittivity": null, "refractive_index": 2.06, "principal_refractive_indices": [2.033, 2.033, 2.11], "birefringence": 0.077, "reflectance_below_the_gap": 0.12, "electronic_polarisability_Å3_per_formula_unit": 19.2, "static_permittivity_tensor": null, "electronic_permittivity_tensor": [[4.13, 0, 0], [0, 4.13, 0], [0, 0, 4.45]], "born_charges_e": [{"site": "Ba1", "mean": 2.65, "tensor": [[2.76, 0, 0], [0, 2.76, 0], [0, 0, 2.43]]}, {"site": "Ba2", "mean": 2.92, "tensor": [[2.84, 0.21, 0], [0.21, 2.84, 0], [0, 0, 3.07]]}, {"site": "Co", "mean": 2.31, "tensor": [[2.1, 0, 0], [0, 2.1, 0], [0, 0, 2.74]]}, {"site": "O1", "mean": -2.79, "tensor": [[-2.84, 0.45, 0], [-0.45, -2.84, 0], [0, 0, -2.7]]}, {"site": "O2", "mean": -2.0, "tensor": [[-1.92, -0.44, -0.56], [-0.44, -1.92, -0.56], [-0.68, -0.68, -2.15]]}], "infrared_active_frequencies_cm-1": [-7, 73, 115, 119, 136, 155, 161, 237, 267, 303, 357, 646, 649], "permittivity_that_each_adds": null, "other_optical_frequencies_cm-1": [49, 52, 70, 87, 98, 106, 113, 120, 124, 135, 162, 172, 175, 190, 245, 259, 299, 329, 335, 350, 639, 658, 705, 707], "highest_polar_longitudinal_frequency_cm-1": 714}, "structure": {"cell": {"a": 7.282, "c": 11.655}, "sites": [["Ba", "4a", 0, 0, 0.25], ["Ba", "8h", 0.1763, 0.6763, 0], ["Co", "4b", 0, 0.5, 0.25], ["O", "4c", 0, 0, 0], ["O", "16l", 0.1382, 0.6382, 0.3434]], "relaxed_in": "r²SCAN+U (U = 2.3 eV on Co)", "starting_structure": "a calculated one from the Materials Project"}, "ground_state": {"method": "r²SCAN+U", "program": "dft", "energy_above_hull_meV_per_atom": 0, "magnetic_order": "antiferromagnetic"}, "notes_on_the_results": {"notes": ["The static permittivity is too unsure to count as a result. A polar vibration, at 7i cm⁻¹, is too near zero to tell whether the crystal would distort, since for such a vibration a real frequency under 26 cm⁻¹ can't be told from an imaginary one. From the electrons and the real vibrations alone, the static permittivity would be 21.1 in the plane of a and b and 13.8 along c, with a mean of 18.7. That leaves out a polar vibration that came out imaginary or at zero, so a real crystal's value may be far higher for a field along that vibration's dipole.", "The lowest optical vibration's kinetic energy is 54% Ba and 44% O, and the highest one's 100% O.", "By site, the lowest vibration's kinetic energy is 50% Ba1 and 41% O1.", "Where the gap without exact exchange is narrow or closed, as it is here, HSE06's electronic permittivity can be far off.", "The structure's symmetry forbids piezoelectricity.", "For comparison, the crystal was relaxed again and calculated wholly in PBEsol, with a U of 3.32 eV on Co. Its volume there is 3.2% smaller. Its gap on the k-mesh is then 0.48 eV. That gives a mean electronic permittivity of 5.99 and no firm static one, with the lowest vibration at 41i cm⁻¹. That relaxation, and any run in PBEsol with phonons or Berry phases, count in this record's times, but not in its values."]}, "run_times": {"this_property": ["r²SCAN+U finite-difference Γ-point phonons with their ground state, 2 runs (36 atoms, spin-polarised): 4.9 min (36 k-points) and 19 min (150 k-points) on 16 vCPUs.", "r²SCAN+U single point with Berry-phase polarisation, 14 runs (36 atoms, 100 k-points, spin-polarised): 23 s to 2.7 min each on 16 vCPUs, summing to 23 min.", "HSE06 single point (36 atoms, 18 k-points, spin-polarised): 60 s on 16 vCPUs (AMD EPYC).", "HSE06 DFPT permittivity and Born charges with their ground state (36 atoms, 18 k-points, further k-points of its own for the field's response, spin-polarised): 10 min on 32 vCPUs (AMD EPYC).", "PBEsol+U single point (36 atoms, 16 k-points, spin-polarised): 23 s on 4 vCPUs (AMD EPYC).", "PBEsol+U single point (36 atoms, 64 k-points, spin-polarised): 24 s on 16 vCPUs (AMD EPYC).", "PBEsol+U relaxation (36 atoms, 36 k-points, spin-polarised, 6 steps): 25 s on 16 vCPUs (AMD EPYC).", "PBEsol+U single point with band energies, 2 runs (36 atoms, 64 k-points, spin-polarised): 16 s (bands at 12 k-points) and 45 s (bands at 43 k-points) on 16 vCPUs (AMD EPYC).", "PBEsol+U DFPT Γ-point phonons, permittivity and Born charges with their ground state (36 atoms, 64 k-points, further k-points of its own for the field's response, spin-polarised): 8.0 min on 16 vCPUs (AMD EPYC).", "Together these used 21 vCPU-hours."]}}